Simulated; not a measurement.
{"guest": "F", "face": "C49-TiSi₂(021)", "about": "F in place of Si, from the face inwards. That bears on whether it gathers at the face of a growing film of TiSi2, or is buried in it. The face was cut from the crystal with a = 3.54, b = 13.59, c = 3.57 Å, with Si outermost. By rev-vdW-DF2's static energies this ending would take up more Si even at the film's Si-poor limit, so the real face would probably be partly covered.", "method": "Plane-wave PAW DFT in VASP 6.6.1, with its usual datasets at 450 eV. rev-vdW-DF2 made the structures, from the proposals of the learned potential PET-MAD. RPBE, BEEF-vdW and r²SCAN+rVV10 are single points on those, with all lengths scaled to each one's own lattice. The face is an ideal one, in a small cell with no other defect, and energies are electronic unless they say otherwise. The slab is Ti24Si48, 11.8 Å thick with its lowest 24 atoms held, in a cell of 0.81 nm² by 25.3 Å. Its k-mesh is 2×2 shifted for structures and 4×4 shifted for energies, which are extrapolated from a Gaussian smearing of 0.2 eV, and have a dipole correction. The slab's runs have no spin, and each state was tested for a magnet from one start in rev-vdW-DF2. Against rev-vdW-DF2's, lengths are +0.8% in RPBE, -0.1% in BEEF-vdW, -0.4% in r²SCAN+rVV10. The guest is counted from HF less ½ H2, in the gas, and the atom that it replaces from solid Si, which needn't be in equilibrium with this compound.", "search": "One Si atom was replaced in each of 4 of its planes, which belong to 2 unlike sublattices. Energies are compared within each. At each site, PET-MAD relaxed 32 starts up to 1.5 Å off the site, and DFT the lowest one or two that stayed within 2.4 Å of it and left the other atoms on theirs. Any structure in which whole planes of the film had slid was set aside, even if lower, since these values are for the unfaulted film. The guest may be lower between the atoms, on top of the face, or where a neighbour has filled the site, none of which is sought here, and nor is any barrier.", "known_errors": ["Our check against measurements, mostly quoted ones, had only lone atoms in pure metals, with no halogen and only two on a lattice site. It added the interstitials' zero-point energies. For the deepest H's energy against the enthalpy of solution in the bulk, in 14 cases (H), rev-vdW-DF2 was off by a mean 0.11 eV (24% of their mean size), and by 21% in the changes between them, which met our mark. The first figure is 42% in RPBE, 52% in BEEF-vdW and 23% in r²SCAN+rVV10. For the face's state against the deepest, beside the enthalpy of segregation, in 15 cases (C, S, Si and H), rev-vdW-DF2 was off by a mean 0.29 eV (23% of their mean size), and by 56% in the changes between them, which missed our mark. The first figure is 25% in RPBE, 25% in BEEF-vdW and 30% in r²SCAN+rVV10. Those on a lattice site were off by 0.70 eV (50%) and 0.75 eV (79%), against measurements that we had marked beforehand as weak.", "In random samples, the differences between a case's states and tops moved by a mean 0.01 eV (1% of their mean size) and at most 0.10 eV, in 174 cases, with two more k-points each way in rev-vdW-DF2. Lone atoms' formation energies then moved by a mean 0.01 eV (1% of their mean size) and at most 0.14 eV, in 171 cases. The Bader charges' grid wasn't tested.", "Our DFT code, a second code with its own datasets, differed on the energies between states and tops by a mean 0.02 eV (1% of their mean size) and at most 0.14 eV, in 122 cases, and in r²SCAN+rVV10 by a mean 0.02 eV (1% of their mean size) and at most 0.15 eV, in 122 cases. It didn't repeat the formation energies.", "On lattice sites, a larger slab moved those differences in rev-vdW-DF2 by a mean 0.11 eV (13% of their mean size) and at most 0.53 eV, in 18 cases, and the formation energies by a mean 0.09 eV (5% of their mean size) and at most 0.59 eV, in 20 cases.", "Between the atoms, a larger slab moved those differences in rev-vdW-DF2 by a mean 0.08 eV (4% of their mean size) and at most 0.37 eV, in 9 cases, and the formation energies by a mean 0.05 eV (4% of their mean size) and at most 0.20 eV, in 9 cases.", "With three times the starts, on the same potential, 1 of 119 states and 1 of 15 tops were new or over 0.05 eV lower."], "sites": [{"site_under_the_outermost_atoms_Å": 0.0, "sublattice": "A", "the_guest_lies": "beside or over the vacancy, rather than in it", "formation_energy_eV": {"rev-vdW-DF2": -1.27, "RPBE": -1.05, "BEEF-vdW": -1.31, "r²SCAN+rVV10": -1.49, "range": "0.44 eV, 34% of their mean size", "signs": "agree"}, "energy_over_that_at_5.4_Å_eV": {"rev-vdW-DF2": -2.94, "RPBE": -3.02, "BEEF-vdW": -3.11, "r²SCAN+rVV10": -3.11, "range": "0.17 eV, 6% of their mean size", "signs": "agree"}, "in_rev-vdW-DF2": {"move_off_the_site_Å": 1.61, "height_over_the_clean_face's_outermost_atoms_Å": 0.33, "nearest_neighbours_Å": {"Ti": [2.06, 2.06]}, "bader_charge_e": -0.74, "largest_move_of_a_film_atom_Å": 0.19, "it_and_its_neighbours_Å": "F 0.00 0.00 0.33; Ti 0.81 1.39 -0.95; Ti -1.02 -1.25 -0.95"}}, {"site_under_the_outermost_atoms_Å": 0.3, "sublattice": "B", "the_guest_lies": "beside or over the vacancy, rather than in it", "formation_energy_eV": {"rev-vdW-DF2": -0.91, "RPBE": -0.81, "BEEF-vdW": -0.98, "r²SCAN+rVV10": -1.07, "range": "0.26 eV, 28% of their mean size", "signs": "agree"}, "energy_over_that_at_5.1_Å_eV": {"rev-vdW-DF2": -2.99, "RPBE": -3.23, "BEEF-vdW": -3.23, "r²SCAN+rVV10": -3.16, "range": "0.24 eV, 8% of their mean size", "signs": "agree"}, "in_rev-vdW-DF2": {"move_off_the_site_Å": 1.83, "height_over_the_clean_face's_outermost_atoms_Å": 0.75, "nearest_neighbours_Å": {"Ti": [1.8]}, "bader_charge_e": -0.65, "largest_move_of_a_film_atom_Å": 0.26, "it_and_its_neighbours_Å": "F 0.00 0.00 0.75; Ti 0.74 -0.52 -0.81"}}, {"site_under_the_outermost_atoms_Å": 5.1, "sublattice": "B", "the_guest_lies": "in the site", "formation_energy_eV": {"rev-vdW-DF2": 2.08, "RPBE": 2.42, "BEEF-vdW": 2.25, "r²SCAN+rVV10": 2.08, "range": "0.34 eV, 15% of their mean size", "signs": "agree"}, "in_rev-vdW-DF2": {"move_off_the_site_Å": 0.8, "height_over_the_clean_face's_outermost_atoms_Å": -4.56, "nearest_neighbours_Å": {"Si": [1.86]}, "bader_charge_e": -0.91, "largest_move_of_a_film_atom_Å": 0.14, "it_and_its_neighbours_Å": "F 0.00 0.00 -4.56; Si 0.23 1.43 -3.40"}}, {"site_under_the_outermost_atoms_Å": 5.4, "sublattice": "A", "the_guest_lies": "in the site", "formation_energy_eV": {"rev-vdW-DF2": 1.67, "RPBE": 1.97, "BEEF-vdW": 1.8, "r²SCAN+rVV10": 1.62, "range": "0.35 eV, 20% of their mean size", "signs": "agree"}, "in_rev-vdW-DF2": {"move_off_the_site_Å": 0.6, "height_over_the_clean_face's_outermost_atoms_Å": -5.01, "nearest_neighbours_Å": {"Ti": [2.11, 2.11], "Si": [2.48]}, "bader_charge_e": -0.82, "largest_move_of_a_film_atom_Å": 0.3, "it_and_its_neighbours_Å": "F 0.00 0.00 -5.01; Ti -1.76 -0.83 -4.20; Ti 0.15 1.94 -4.19; Si 1.08 -0.75 -2.91"}}], "run_times": ["rev-vdW-DF2 single points on a crystal at several volumes in VASP, 2 runs (2 to 6 atoms): 395 to 1,139 s each on 16 vCPUs (AMD EPYC).", "RPBE single points on a crystal at several volumes in VASP, 2 runs (2 to 6 atoms): 23 to 303 s each on 16 vCPUs (AMD EPYC, Intel Xeon).", "BEEF-vdW single points on a crystal at several volumes in VASP, 2 runs (2 to 6 atoms): 395 to 1,017 s each on 16 vCPUs (AMD EPYC).", "r²SCAN+rVV10 single points on a crystal at several volumes in VASP, 2 runs (2 to 6 atoms): 367 to 1,072 s each on 16 vCPUs (AMD EPYC).", "a search with the learned potential PET-MAD, 5 runs (72 atoms): 45 to 63 s each on 16 vCPUs (AMD EPYC, Intel Xeon).", "rev-vdW-DF2 relaxation of a slab in VASP, with the learned potential PET-MAD choosing the steps, 9 runs (72 atoms): 470 to 1,084 s each on 16 vCPUs (AMD EPYC, Intel Xeon).", "rev-vdW-DF2 single point on a slab in VASP, with Bader's charges by critic2, 6 runs (72 atoms): 733 to 1,069 s each on 16 vCPUs (AMD EPYC, Intel Xeon).", "RPBE, BEEF-vdW and r²SCAN+rVV10 single points on a slab in VASP, 5 runs (72 atoms): 4,184 to 9,410 s each on 16 vCPUs (AMD EPYC, Intel Xeon).", "rev-vdW-DF2 test for spin in VASP, 5 runs (72 atoms): 963 to 1,934 s each on 16 vCPUs (AMD EPYC, Intel Xeon).", "rev-vdW-DF2 relaxation of a molecule, and its single points in four functionals, in VASP, 2 runs (2 atoms): 132 to 278 s each on 16 vCPUs (AMD EPYC, Intel Xeon)."]}